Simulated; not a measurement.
{"formula": "Cu2HgSnSeS3", "space_group": "Cm", "property": "point defect", "of": {"defect": "N on S's site", "site": ["S", "2a", 0.8892, 0, 0.7654]}, "method": {"name": "r²SCAN supercell at one k-point, searched from several starting structures in PBEsol, corrected for its size, and set against HSE06's band edges", "program": "VASP 6.6.1, with our DFT code for the band edges and the permittivity, and pydefect 0.10.1 for the correction", "known_error": "Twenty-four acceptors' levels were 0.26 eV from measured ones on average, and mostly too deep; formation energies were 0.5 eV off for Schottky and Frenkel pairs, nearly all in halides, and a like calculation of neutral oxygen vacancies was 0.8 eV off; those tests had no host whose gap r²SCAN closes."}, "notes": ["N₂ is taken as no richer than at 1000 K and 1 bar, and all else is at 0 K.", "The remaining notes are on the crystal's structure and ground state.", "r²SCAN puts Cu's and Ag's filled d levels too high, so such a compound's gap is typically 0.6 to 1.1 eV too narrow, and can close."], "caution": "Some of these results are doubtful; see the notes after them.", "values": {"host_band_gap_eV": 0.62, "stable_charges": [0, -1], "transition_levels": [{"charges": "0/-1", "above_valence_band_eV": 0.05, "below_conduction_band_eV": 0.57, "kind": "shallow acceptor"}], "formation_energy_with_fermi_level_at_valence_band_top_eV": {"0": 3.43, "-1": 3.48}, "formation_energy_with_fermi_level_in_mid_gap_eV": 3.18, "growth_for_these_energies": {"favours_the_defect": "most", "chemical_potentials_from_elements_at_0_K_eV": {"N": -1.03, "S": -0.59}, "in_equilibrium_with": ["the phases into which the crystal would decompose, in its place", "elemental Hg", "N₂ gas at 1000 K and 1 bar", "solid HgSe from the Materials Project", "solid SnS from the Materials Project", "solid SnSe from the Materials Project"]}}, "structure": {"cell": {"a": 7.993, "b": 7.996, "c": 6.811, "beta": 125.59}, "sites": [["Cu", "4b", 0, 0.2354, 0], ["Hg", "2a", 0.4927, 0, 0.4815], ["Sn", "2a", 0.9855, 0, 0.4834], ["Se", "2a", 0.3779, 0, 0.7762], ["S", "2a", 0.8892, 0, 0.7654], ["S", "4b", 0.351, 0.2607, 0.2053]], "relaxed_in": "r²SCAN", "starting_structure": "a calculated one from the Open Quantum Materials Database"}, "ground_state": {"method": "r²SCAN", "program": "our DFT code", "energy_above_hull_meV_per_atom": 26, "magnetic_order": "none"}, "notes_on_the_results": {"notes": ["Charges from +1 to −1 were calculated, in a supercell of 48 atoms whose images lie 10.5 Å apart. There, at one mean-value k-point, away from Γ, VASP relaxed twelve defect structures with PBEsol, and then, with r²SCAN, the best at each charge that the defect held. A relaxation stops, often at its first step in the second functional, once it is predicted to gain under 4 meV more in the first or 8 meV in the second, and that gain is counted. One that runs out of steps may have up to 50 meV left. The size correction (after Kumagai and Oba) uses a static permittivity of 14.2 to 17.0 by axis, from our DFT code's perturbation theory with r²SCAN. That functional gives this crystal next to no gap, so the permittivity is a rough one, from a coarse k-mesh that avoids the points of high symmetry. Of two sites it is on the one that is lowest at a charge of −1, by 0.07 eV in PBEsol. Its other charges were started only there, and on another site its levels may differ.", "Aligned by the mean electrostatic potential, HSE06's valence-band top lies 0.58 eV below r²SCAN's, and its conduction-band bottom level with r²SCAN's, whose gap is 0.04 eV with the supercell's settings. Since its bands meet or nearly do, r²SCAN's edges needn't be the same states as HSE06's, so whatever rests on them is rough. Spin–orbit coupling is left out, and may narrow that gap by up to a few tenths of an eV. Unless it is said below, a deep level stays put while those edges move, so its depth changes by that edge's shift.", "The level (0/−1) is shallow: no deeper state of its hole was found by a search that began in PBEsol, and a hydrogen-like model with a calculated band mass of 0.96 free-electron masses binds it by roughly 0.051 eV.", "At a charge of −1, it has 2 Cu at 1.96 Å, 1 Sn at 2.05 Å and 1 Hg at 2.21 Å, where S had 2 Cu at 2.29 Å, 1 Sn at 2.45 Å and 1 Hg at 2.58 Å.", "These energies put the crystal 26 meV per atom above its competing phases of other formulas, which is within the functional's error, so it is taken as level with them, which narrows the chemical potentials' range or fixes them.", "With the Fermi level at the valence-band top, the formation energy is 5.61 eV at a charge of +1. By these runs that charge is never stable, and in a larger cell the defect may not keep it.", "With so narrow a gap in r²SCAN the bands are far from parabolic, so the band mass is rough, and so is a shallow level's depth. Only the nearest neighbours are listed, so longer bonds may be left out."]}, "run_times": {"this_property": ["Our DFT code, r²SCAN single point (8 atoms, 60 k-points): 6 s on 4 vCPUs (AMD EPYC).", "Our DFT code, HSE06 single point with band energies, 2 runs (8 atoms, 80 k-points): 1.7 min (bands at 5 k-points) and 2.6 min (bands at 2 k-points) on 16 vCPUs (Intel Xeon).", "Our DFT code, HSE06 single point (8 atoms, 80 k-points): 80 s on 16 vCPUs (Intel Xeon).", "Our DFT code, r²SCAN single point with band energies (8 atoms, 5×5×5 k-mesh, bands at 4 k-points): 12 s on 4 vCPUs (AMD EPYC).", "Our DFT code, r²SCAN DFPT permittivity and Born charges with their ground state (8 atoms, 48 k-points): 3.1 min on 16 vCPUs (Intel Xeon).", "Our DFT code, r²SCAN DFPT Γ-point phonons with their ground state (8 atoms, 48 k-points): 11 min on 16 vCPUs (Intel Xeon).", "pydefect, finite-size charge corrections, 11 runs: 2 to 3 s each on 4 vCPUs, summing to 23 s.", "Its runs, timed or not, include those on the perfect crystal, and any on an element, but not those behind its hull of competing phases."]}}